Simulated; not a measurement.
{"formula": "KMgMnCl5", "space_group": "C2/c", "property": "band gap", "method": {"name": "HSE06, without phonons or spin–orbit coupling", "program": "dft"}, "notes": ["Whether the gap is direct is judged in the zone of the magnetic cell, which is twice as large as the crystal's primitive cell and folds its bands.", "Excitations within a partly filled d shell can absorb light far below this gap.", "The remaining notes are on the crystal's structure and ground state.", "r²SCAN+U+rVV10 can choose the wrong magnetic order, or give one to a crystal that really has none."], "structure": {"cell": {"a": 8.431, "b": 11.52, "c": 9.111, "beta": 110.84}, "sites": [["K", "4e", 0, 0.3413, 0.25], ["Mg", "4a", 0, 0, 0], ["Mn", "4e", 0, 0.6846, 0.25], ["Cl", "4e", 0, 0.0717, 0.25], ["Cl", "8f", 0.1159, 0.198, 0.6017], ["Cl", "8f", 0.1914, 0.4345, 0.9473]], "relaxed_in": "r²SCAN+U+rVV10 (U = 1.7 eV on Mn)", "starting_structure": "a calculated one from the Alexandria database"}, "values": {"band_gap_eV": 5.73, "gap_type": "direct", "least_direct_gap_eV": 5.73, "sizes_of_the_largest_moments_within_atomic_spheres_μB": {"Mn": 4.34}}, "ground_state": {"method": "r²SCAN+U+rVV10", "program": "dft", "energy_above_hull_meV_per_atom": 52, "band_gap_eV": 4.94, "magnetic_order": "antiferromagnetic"}, "notes_on_the_results": {"on_the_method": {"known_error": "We have no test on such salts of divalent manganese, and in our tests on ten ionic halides without moments, to which it gave 4 to 6 eV, HSE06 was 1.1 to 2.6 eV narrower than the measured band gap."}}, "run_times": {"this_property": ["HSE06 single point with band energies (32 atoms, 8 k-points, bands at 4 k-points, spin-polarised): 75 s on 32 vCPUs (Intel Xeon)."]}}